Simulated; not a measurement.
{"series": "Knocking Hf, kicked with one shared ligand, off a rearranged form of bare monoclinic HfO₂(001), along the normal, after a modification (12 in the cell, or 11.4 per nm²)", "what_changes": "the modifier, and with it the site", "about": "These values are gathered from the members' own records, and the series may have further members that aren't given here. A pair of members is compared in the methods that have both. The methods disagree on it if two put it in opposite orders, each by more than any stated margin, and it's otherwise too close to tell if one is within that margin. Signs are counted likewise. A percentage is null where the mean size is within the margin. Agreement between methods doesn't show that they're right.", "quantities": [{"quantity": "the least kick that takes it off, in eV", "methods_and_checks": ["Molecular dynamics in r²SCAN in VASP, on few k-points, with each threshold found to within 3%. Where surfaces are compared, each has one site, chosen for its few bonds to the host, and beside a foreign atom if any is. It needn't be the easiest site. A group's atoms all get the same velocity, and the threshold for a recoil of just one of them could be quite different. A sample was searched again in other functionals. Three thresholds in r²SCAN were checked against electron-beam damage. A threshold's largest part is the energy to free an atom, which was checked by 24 elements' cohesive energies, without zero-point or spin–orbit terms. In r²SCAN those are a mean of 0.36 eV (6%) off, and the differences between elements 0.51 eV (25%), of which 94% have the right sign. The three thresholds meet the marks that were set beforehand, and those differences miss theirs, of 20%. Neither check has a surface of this sort, so it's unchecked."], "members": [{"member": "O replaced by 2 F: HfF from atom 37, with 7 bonds to F, Hf and O", "note": "HfF₄ leaves. Its own record lists doubts.", "r²SCAN": 19.8}, {"member": "O replaced by S: HfS from atom 68, with 8 bonds to Hf, O and S", "note": "It probably has to squeeze past another atom. After a weaker kick it comes back while moving fast sideways, and might then bounce off.", "r²SCAN": 19.0}]}, {"quantity": "the frozen removal energy, in eV", "methods_and_checks": ["In VASP, on few k-points. The energy to take the kicked atoms far away with every atom frozen, theirs and the slab's, as single points on the r²SCAN structure. The slab and the free atoms are each neutral, and each the lowest that a few starting spins led to. The other methods start from r²SCAN's electronic states, and only rVV10 has long-range dispersion. Nothing relaxes, so it's more than a desorption energy. It can't be measured."], "members": [{"member": "O replaced by 2 F: HfF from atom 37, with 7 bonds to F, Hf and O", "note": "Its own record lists doubts.", "r²SCAN": 22.33, "r²SCAN+rVV10": 22.74, "PBEsol": 21.77, "RPBE": 19.24, "HSE06": 22.44}, {"member": "O replaced by S: HfS from atom 68, with 8 bonds to Hf, O and S", "r²SCAN": 15.55, "r²SCAN+rVV10": 16.07, "PBEsol": 15.3, "RPBE": 13.03, "HSE06": 15.75}], "agreement": {"margin": 0.1, "all methods": {"on_each_member's_sign": {"agree": 2, "disagree": 0}, "on_each_pair's_order": {"agree": 1, "disagree": 0}}, "r²SCAN+rVV10 against r²SCAN": {"on_each_member's_sign": {"agree": 2, "disagree": 0}, "on_each_pair's_order": {"agree": 1, "disagree": 0}, "mean_difference": 0.465, "mean_absolute_difference_as_percent_of_the_mean_size": 2.5, "mean_absolute_difference_in_changes_between_members_as_percent_of_their_mean_size": 1.6}, "PBEsol against r²SCAN": {"on_each_member's_sign": {"agree": 2, "disagree": 0}, "on_each_pair's_order": {"agree": 1, "disagree": 0}, "mean_difference": -0.405, "mean_absolute_difference_as_percent_of_the_mean_size": 2.1, "mean_absolute_difference_in_changes_between_members_as_percent_of_their_mean_size": 4.6}, "RPBE against r²SCAN": {"on_each_member's_sign": {"agree": 2, "disagree": 0}, "on_each_pair's_order": {"agree": 1, "disagree": 0}, "mean_difference": -2.81, "mean_absolute_difference_as_percent_of_the_mean_size": 14.8, "mean_absolute_difference_in_changes_between_members_as_percent_of_their_mean_size": 8.4}, "HSE06 against r²SCAN": {"on_each_member's_sign": {"agree": 2, "disagree": 0}, "on_each_pair's_order": {"agree": 1, "disagree": 0}, "mean_difference": 0.155, "mean_absolute_difference_as_percent_of_the_mean_size": 0.8, "mean_absolute_difference_in_changes_between_members_as_percent_of_their_mean_size": 1.3}}}]}